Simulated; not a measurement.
{"formula": "Ti4AuAlC2", "space_group": "P-6m2", "property": "optical response and colour of a metal", "method": {"name": "r²SCAN", "program": "dft", "known_error": "In our tests on 21 metals, its reflectance near 633 nm missed the measured one by 4 percentage points in the median, but by 19 to 28 in copper, TiN and AuAl₂, and in an earlier test by 38 in VN."}, "notes": ["The spectrum is that of independent particles, without local fields or spin–orbit coupling. The free electrons' damping isn't calculated, but taken as 0.1 eV. The transitions between bands are smeared by 0.1 eV, and their lifetimes, which would smooth peaks and dips, are left out.", "A reflectance is a flat surface's at normal incidence, and the colour is that of its mirror reflection in daylight. They and ε are means over polarisations. The film is free-standing and has that mean ε, and the sunlight is AM1.5G. The sphere is far smaller than the wavelength, and a value for a range is a mean over photon energy.", "These are the figures of the magnetic order that is given, and can change much with that order. The plasma energy and colour can be far off if the moments are false.", "The lowest plasmon is taken as the first energy at which ε₁ rises through zero with an ε₂ under 2, or under 5 if that zero is sharp. The strongest peak of energy loss can lie far higher. Over 8 eV ε₁ often grazes zero, so the plasmon can be many eV wide, and another zero could have counted. Its energy hasn't been tested against measurement."], "caution": "The crystal's structure or ground state is in some doubt; see the notes after the results.", "structure": {"cell": {"a": 3.057, "c": 13.689}, "sites": [["Ti", "2g", 0, 0, 0.3338], ["Ti", "2h", "1/3", "2/3", 0.1649], ["Au", "1a", 0, 0, 0], ["Al", "1d", "1/3", "2/3", 0.5], ["C", "2i", "2/3", "1/3", 0.2492]], "relaxed_in": "r²SCAN", "starting_structure": "a calculated one from the Open Quantum Materials Database"}, "values": {"unscreened_plasma_energy_of_free_electrons_eV": 3.25, "least_unscreened_plasma_energy_over_polarisations_eV": 2.43, "polarisation_of_plasmon_and_onset": "across c", "lowest_plasmon_eV": 13.5, "interband_onset_eV": null, "reflectance_percent": {"450 nm": 46, "550 nm": 46, "633 nm": 45, "650 nm": 46}, "permittivity_at_633_nm": {"ε1": 3.8, "ε2": 15}, "interband_ε2": {"0.5 eV": 43, "0.75 eV": 44, "1 eV": 45, "1.25 eV": 24, "1.5 eV": 23, "2 eV": 15, "3 eV": 13, "5 eV": 11}, "colour_CIELAB": {"L*": 74, "a*": -2, "b*": 0, "C*": 2}, "sunlight_absorbed_by_an_opaque_piece_percent": 46, "daylight_through_a_10_nm_film_percent": 27, "width_of_hyperbolic_range_eV": 0.0, "absorption_of_a_small_sphere_in_water_um2_per_um3": {"400 to 700 nm": 14, "700 to 1350 nm": 5.8}, "mean_interband_ε2_from_800_to_2500_nm": 36}, "ground_state": {"method": "r²SCAN", "program": "dft", "energy_above_hull_meV_per_atom": 30, "magnetic_order": "ferromagnetic", "kind_of_order_is_decided_in_this_method": false}, "notes_on_the_results": {"notes": ["The free electrons' plasma energy is 3.25 eV (3.6 across c and 2.4 along c). The plasmon is given for light polarised across c, where the crystal conducts best. That polarisation's ε₁ first rises through zero at 0.57 eV, but with an ε₂ of 51 that is too damped to count as a plasmon. The lowest zero that is sharp, or has little loss, is the plasmon at 13.50 eV.", "Up to 8 eV, the mean ε₂ of the transitions between bands has local peaks of 55 at 0.9 eV, 13 at 4.5 eV and 12 at 6.3 eV. For light polarised across c, the ε₂ of the transitions between bands is already over 1 at 0.3 eV, the lowest energy that is looked at, so no onset is given. A clear window, in which it stays under 1 just above the plasmon, is looked for only where the plasmon lies under 5 eV.", "Between 0.5 and 5 eV, a small sphere of it in water absorbs with its most prominent peak at 3.82 eV, where its cross-section for each volume is 31 μm² per μm³ and ε is −0.21 + 12i for the polarisation that absorbs most. By 5 eV that cross-section has risen further, to 50. The sphere's plasmon needs ε₁ near −3.5 and a small ε₂.", "From 4.36 eV to 5.38 eV, ε₁ is negative for one polarisation and positive for another, and that is the widest of several such stretches. But to count as hyperbolic it has to be larger in size than ε₂ in both, and no such range is 0.05 eV wide. Within that stretch it comes nearest at 4.71 eV, where ε is −3.0 + 12i across c and 4.1 + 16i along c.", "The remaining notes are on the crystal's structure and ground state.", "The magnetic order is undecided, since the lowest states are too close to rank with confidence. DFT often gives a metal weak moments that the real one lacks, so this one's may not be real."]}, "run_times": {"this_property": ["r²SCAN single point with independent-particle optics (8 atoms, 1,024 k-points, 95 bands, k·p interpolation between the k-points, spin-polarised): 2.6 min on 4 vCPUs (AMD EPYC)."]}}